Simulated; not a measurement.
{"formula": "Ce3PuO8", "space_group": "R-3m", "property": "magnetic ground state among collinear orders", "method": {"name": "r²SCAN", "program": "dft", "known_error": "On compounds of Ce, Yb and the actinides in our tests, it told rightly whether a magnet has a net moment or is an antiferromagnet in 29 of 41, and gave moments to 30 of 43 that have no magnetic order."}, "notes": ["The moments are spins alone, and a site's is that within a sphere whose radius is about 0.4 of its atom's shortest bond.", "A label such as Ce2 counts that element's sites, in the structure's order.", "The values with spin–orbit coupling rest on a further run, with no atom moved and the spins started along c. All the others leave it out. A small change in an actinide's spin doesn't show that the coupling matters little.", "A partly filled 5f shell has several states in r²SCAN, and a calculation can end in one that is up to 0.1 eV per atom above the lowest, with another gap and another ranking of the magnetic orders.", "The moments on plutonium are the spins alone, without the orbital moment, which opposes the spin and is usually as large or larger. The real moments on plutonium, and their order, may be quite different, or they may vanish.", "r²SCAN puts the filled 5f levels of plutonium too high and the empty ones too low, so the real gap may be much wider than r²SCAN's, as it was by 1.5 to 2 eV in our tests of three dioxides.", "With spin–orbit coupling a gap in r²SCAN is usually too narrow, so it needn't be nearer the real one than the gap without."], "caution": "Some of these results are doubtful; see the notes after them.", "values": {"magnetic_order": "antiferromagnetic", "kind_of_order_is_decided_in_this_method": false, "net_moment_μB_per_formula_unit": 0.0, "site_moments_μB": {"Ce2": [0.04, -0.04], "Pu": [3.62, -3.62], "O2": [0.03, -0.03]}, "with_spin_orbit": {"sizes_of_spin_moments_μB": {"Pu": 3.46}}, "without_it_on_the_same_k_points": {"sizes_of_spin_moments_μB": {"Pu": 3.62}}, "list_of_orders": [{"order": "the ground state's order (spins opposed in none of the Pu–Pu pairs at 3.77 Å, none at 3.84 Å and all at 12.86 Å)", "energy_meV_per_magnetic_atom": -0.8}, {"order": "parallel spins", "energy_meV_per_magnetic_atom": 0}, {"order": "spins opposed in none of the Pu–Pu pairs at 3.77 Å, all at 3.84 Å and none at 12.86 Å", "energy_meV_per_magnetic_atom": 13.6}, {"order": "spins opposed in all of the Pu–Pu pairs at 3.77 Å, half at 3.84 Å and half at 12.86 Å", "energy_meV_per_magnetic_atom": 50}]}, "structure": {"cell": {"a": 3.833, "c": 37.686}, "sites": [["Ce", "3a", 0, 0, 0], ["Ce", "6c", 0, 0, 0.2498], ["Pu", "3b", 0, 0, 0.5], ["O", "6c", 0, 0, 0.0627], ["O", "6c", 0, 0, 0.1865], ["O", "6c", 0, 0, 0.3124], ["O", "6c", 0, 0, 0.4379]], "relaxed_in": "r²SCAN", "starting_structure": "a guess, made by putting other elements into another crystal's structure, and relaxing or resizing it with learned potentials"}, "ground_state": {"method": "r²SCAN", "program": "dft", "energy_above_hull_meV_per_atom": 0}, "notes_on_the_results": {"notes": ["By their coarse meshes of k-points, the list's energies can be several meV off.", "The magnetic order is undecided, since the states that were compared may fill their orbitals differently. The values are for the one that ends lowest. Spins are parallel out to 11.50 Å, and opposed in all of the Pu–Pu pairs at 12.76 Å and in none at 13.28 Å. The spins form alternating (001) layers, 12.6 Å apart.", "This is the lowest state found from 14 collinear starts. The list's distances and energies, per Pu, are from rougher runs with fewer k-points, on one structure close to the final one. With the full k-points, this state lies 31 meV per Pu below parallel spins.", "This order ends lower than in the list, after a relaxation that strains the crystal by up to 1.6%.", "Parallel spins weren't found with it split alike, so the difference between the two isn't a coupling of spins alone.", "A run with spin–orbit coupling can settle in several states, so it was started both afresh and from the saved density of a run without the coupling. The start from the density gives the values with the coupling, since it ended 21 meV per Pu atom below the fresh start, which had a gap of 0.27 eV. These starts can't rule out a still lower state. Each run that read the density was on the DFT code, and its time includes a repeat of the run that saved it."]}}